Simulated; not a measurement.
{"formula": "MgCd3Se4", "space_group": "P-43m", "property": "Seebeck coefficient against doping and temperature", "of": {"carriers": "electrons"}, "method": {"name": "Boltzmann equation at a constant relaxation time, on r²SCAN's bands with spin–orbit coupling and without rVV10", "program": "The DFT code and BoltzTraP2 26.3.1"}, "notes": ["BoltzTraP2 interpolated the bands from 67 k-points that symmetry leaves distinct, and misses further points near the edges by about 1 meV.", "Each mass is that of one parabolic band with as many electrons and the same conductivity or Seebeck coefficient.", "While one sign of carrier conducts, the coefficient depends on how the relaxation time changes with energy, and not on its length. The second set of values has scattering in proportion to the density of states, which in doped crystals missed measurements by more, nearly always falling short, and sometimes had the wrong sign.", "The highest power factor is sought among the dopings of 10¹⁷ to 10²¹ per cm³ that give the coefficient the carriers' own sign, and leave the Fermi level within 0.5 eV of the gap.", "Doping only moves the Fermi level in the static crystal's bands, which is crude at 10²¹ per cm³. Phonon drag and polarons are left out, and whether the crystal can be so doped or so heated isn't calculated.", "The remaining notes are on the crystal's structure and ground state.", "The gap in r²SCAN+rVV10 is typically 20 to 30% too narrow, by our tests."], "caution": "Some of these results are doubtful; see the notes after them.", "values": {"net_doping_per_cm3": [1e+18, 1e+19, 1e+20, 1e+21], "seebeck_coefficient_microvolt_per_K": {"300 K": [-245, -89, -24, null], "600 K": [-335, -155, -48, null], "900 K": [-391, -204, -72, null]}, "seebeck_coefficient_with_scattering_by_density_of_states_microvolt_per_K": {"300 K": [-195, -54, -7, null], "600 K": [-279, -106, -15, null], "900 K": [-331, -147, -26, null]}, "conductivity_over_relaxation_time_1e18_per_ohm_m_s": {"300 K": [0.19, 1.8, 13, null], "600 K": [0.18, 1.7, 12, null], "900 K": [0.16, 1.6, 12, null]}, "undoped_seebeck_coefficient_microvolt_per_K": {"900 K": -608}, "undoped_seebeck_coefficient_with_scattering_by_density_of_states_microvolt_per_K": {"900 K": -820}, "undoped_conductivity_over_relaxation_time_1e18_per_ohm_m_s": {"900 K": 0.00058}, "undoped_carriers_of_each_sign_per_cm3": {"900 K": 3000000000000000.0}, "fermi_level_above_the_conduction_band_bottom_eV": {"300 K": [0.0, 0.11, 0.44, null], "600 K": [-0.07, 0.09, 0.43, null], "900 K": [-0.16, 0.05, 0.42, null]}, "conductivity_mass_in_electron_masses": {"300 K": [0.15, 0.16, 0.22, null], "600 K": [0.16, 0.17, 0.23, null], "900 K": [0.17, 0.18, 0.23, null]}, "seebeck_mass_in_electron_masses": {"300 K": [0.14, 0.14, 0.17, null], "600 K": [0.14, 0.15, 0.17, null], "900 K": [0.15, 0.15, 0.18, null]}, "highest_power_factor_over_relaxation_time_1e10_W_per_m_K2_s": {"300 K": 1.5, "600 K": 4.1, "900 K": 7.3}, "doping_at_that_power_factor_per_cm3": {"300 K": 5e+18, "600 K": 1e+19, "900 K": 3e+19}, "seebeck_coefficient_at_that_power_factor_microvolt_per_K": {"300 K": -132, "600 K": -133, "900 K": -135}, "gap_of_these_bands_eV": 1.49}, "structure": {"cell": {"a": 6.057}, "sites": [["Mg", "1a", 0, 0, 0], ["Cd", "3c", 0, 0.5, 0.5], ["Se", "4e", 0.2446, 0.2446, 0.2446]], "relaxed_in": "r²SCAN+rVV10", "starting_structure": "a calculated one from the Open Quantum Materials Database"}, "ground_state": {"method": "r²SCAN+rVV10", "program": "dft", "energy_above_hull_meV_per_atom": 8, "magnetic_order": "none"}, "notes_on_the_results": {"notes": ["The bands have a gap of 1.49 eV, against a gap of 1.61 eV without spin–orbit coupling.", "Within 0.3 eV of their bottom, the conduction bands have minima at Γ (one valley).", "The undoped values hang on the gap, and the coefficient above all on the assumption that electrons and holes have the same relaxation time. At 900 K they hold only for a perfect crystal, since a real one's defects can outnumber so few carriers. At 900 K the coefficient can be tens of μV/K off, since the sums count no state over 18 kT from the Fermi level. At 300 and 600 K the gap is too wide for the sums to give them.", "A null Seebeck coefficient at one doping is where the Fermi level would lie over 0.5 eV beyond the gap, which wasn't calculated."], "on_the_method": {"known_error": "In our only tests with gaps over 1 eV in r²SCAN, on three oxides and TiCoSb, whose gaps reach 2.2 eV, it fell short of all 14 measured coefficients, typically by a third."}}, "run_times": {"this_property": ["r²SCAN single point, 2 runs (8 atoms): 5 s (54 k-points) and 8 s (256 k-points) on 4 vCPUs.", "r²SCAN single point with band energies, 2 runs (8 atoms, 54 k-points): 3 s (bands at 2 k-points) and 10 s (bands at 19 k-points) on 4 vCPUs.", "r²SCAN+SOC single point with band energies, 3 runs (8 atoms, 54 k-points): from 16 s (bands at 20 k-points) to 21 s (bands at 50 k-points) on 16 vCPUs (AMD EPYC), summing to 54 s.", "r²SCAN+SOC single point with band energies (8 atoms, 54 k-points, bands at 2 k-points): 15 s on 4 vCPUs (AMD EPYC).", "BoltzTraP2, band interpolation and Boltzmann transport (8 atoms, 18 bands, 67 irreducible k-points): 8 s on 4 vCPUs (AMD EPYC).", "BoltzTraP2, band interpolation and search for valleys (8 atoms, 18 bands, 67 irreducible k-points): 5 s on 4 vCPUs (AMD EPYC).", "Together these used 18 vCPU-minutes."]}}